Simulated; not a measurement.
{"material": "amorphous Si₈₈Mg₁₂ oxynitride with 87% N", "family": "silicate glasses and oxynitrides", "design": {"base": "Si", "second": "Mg", "second_percent": 12, "third": null, "third_percent": 0, "fourth": null, "fourth_percent": 0, "nitrogen": 87}, "nominal_atomic_percent": {"Mg": 5.19, "N": 49.34, "O": 7.37, "Si": 38.09}, "method": "One cell of this glass, which learned potentials quenched from the melt and DFT then relaxed. One cell's values scatter about the glass's. Springs kept the hot anions from pairing. So fast a quench leaves more disorder than a real glass has, and the composition may really crystallise or unmix. VASP then calculated the cells in r²SCAN+rVV10 at one k-point, without spin. A cell counts as relaxed if no force is over 0.15 eV/Å. A learned potential proposes how the ions follow a strain or a field, and directions in which it slides are pinned. That can leave one cell's modulus a fifth too high. The moduli are Voigt's averages, an upper bound. Neighbours are counted within 1.32 times the cation's usual distance to its three nearest anions, and their means are over the cations. The mean bond length averages each kind of bond's median. The formation energy is from the elements' crystals and molecules, whose runs had their own cutoff and k-meshes, with no correction. The electrons' responses are plain r²SCAN's. The spectrum is of independent electrons on a finer mesh, with the empty bands raised by HSE06's shift. Tauc's line is fitted where α is 30,000 to 200,000 per cm, and no gap is given where it ends well below the cells' lowest transitions. The index is at 633 nm, from ε∞ in a finite field, with that spectrum's dispersion.", "check_against_measurements": {"summary": "Against measurements on dense films and bulk glasses of oxides and oxynitrides, this method's mean error, and its root-mean-square error in a change, were: density 1% low and 5% (45 cases); Young's modulus 18% low and 21% (29 cases); index 1% high and 3% (34 cases); dielectric constant κ 3% low and 37% (76 cases); Tauc gap 13% low and 23% (31 cases, and 1 with no value). Over amorphous materials of all sorts, they were 1% high and 2% for 50 bond lengths, and 1% high and 13% for 53 coordination numbers. No formation energy or thermal conductivity was compared.", "properties": {"density": {"bar": "met", "least_change_taken_as_resolved": "12%"}, "Young's modulus": {"bar": "missed, with an error in a change of 21% (23% among films), against a bar of 11% and 64% for predicting no change", "least_change_taken_as_resolved": "26%"}, "refractive index": {"bar": "missed, with an error in a change of 4.1% among films, against a bar of 3.5% and 19% for predicting no change", "least_change_taken_as_resolved": "7%"}, "dielectric constant κ": {"bar": "missed, with an error in a change of 37% (45% among films), against a bar of 15% and 90% for predicting no change", "least_change_taken_as_resolved": "45%"}, "Tauc gap": {"bar": "missed, with an error in a change of 23%, against a bar of 9% and 39% for predicting no change", "least_change_taken_as_resolved": "26%"}, "mean bond length": {"bar": "missed, with an error in a change of 2.7% among films, against a bar of 2% and 22% for predicting no change", "least_change_taken_as_resolved": "4%"}, "mean coordination number": {"bar": "missed, with an error in a change of 13% (15% among films), against a bar of 10% and 69% for predicting no change", "least_change_taken_as_resolved": "17%"}}}, "atoms_in_the_cell": {"Mg": 5, "N": 48, "O": 7, "Si": 37}, "density_g_per_cm3": 2.967, "youngs_modulus_gpa": 231.258, "mean_coordination": 4.095, "mean_bond_length_angstrom": 1.785, "formation_energy_ev_per_atom": -1.311, "static_dielectric_constant": 8.512, "refractive_index": 1.973, "tauc_gap_ev": 4.629, "bulk_modulus_gpa": 159.724, "shear_modulus_gpa": 91.864, "electronic_dielectric_constant": 3.788, "hse06_gap_between_levels_at_gamma_ev": 4.036, "failures": [], "structure_from_the_learned_potential": {"cubic_cell_side_angstrom": 10.296, "positions_angstrom": {"Mg": [[8.473, 6.138, 2.567], [4.091, 8.577, 8.072], [10.01, 1.599, 3.286], [4.2, 5.428, 1.18], [5.19, 7.076, 3.238]], "N": [[1.345, 3.885, 9.353], [5.624, 8.157, 4.818], [9.22, 2.402, 9.824], [6.784, 7.481, 1.948], [1.991, 3.948, 4.074], [0.345, 8.821, 9.26], [5.707, 2.289, 2.786], [0.206, 3.792, 1.572], [8.909, 10.02, 5.727], [4.647, 5.052, 3.258], [4.168, 1.346, 0.469], [0.616, 7.169, 2.451], [6.691, 10.11, 3.127], [8.764, 8.13, 3.695], [0.396, 6.31, 10.145], [3.41, 1.936, 6.849], [6.005, 0.341, 5.779], [0.382, 8.321, 5.758], [6.562, 1.372, 10.217], [8.279, 4.886, 0.538], [5.58, 6.185, 10.07], [8.043, 7.533, 9.815], [0.682, 1.34, 7.867], [5.626, 2.762, 6.866], [10.242, 5.702, 5.487], [5.051, 0.068, 8.205], [8.428, 2.045, 2.106], [1.679, 6.47, 7.553], [5.145, 8.887, 0.115], [5.696, 3.922, 1.012], [9.211, 5.48, 8.137], [7.905, 4.3, 6.131], [7.77, 1.954, 4.657], [1.337, 1.073, 5.254], [0.681, 9.94, 3.498], [2.494, 6.51, 4.513], [2.047, 1.79, 2.412], [2.333, 4.971, 1.614], [7.864, 1.806, 7.532], [7.448, 4.551, 3.399], [3.573, 7.334, 2.017], [5.267, 6.957, 7.381], [3.798, 10.236, 3.98], [7.928, 7.17, 6.193], [6.532, 4.467, 8.564], [1.403, 3.678, 6.674], [9.056, 9.21, 1.472], [3.745, 4.61, 8.241]], "O": [[4.032, 4.551, 5.747], [2.846, 7.604, 9.697], [8.411, 10.096, 9.201], [2.414, 9.534, 7.891], [9.829, 3.336, 4.433], [2.588, 9.643, 1.07], [1.428, 1.101, 10.083]], "Si": [[5.249, 0.278, 9.81], [8.92, 8.304, 5.392], [5.376, 9.816, 4.392], [3.562, 8.379, 0.732], [1.23, 6.836, 5.812], [8.152, 3.608, 4.605], [1.706, 3.538, 2.457], [8.825, 5.673, 6.594], [6.421, 7.614, 0.28], [4.997, 1.143, 6.938], [1.221, 10.186, 8.666], [8.968, 3.216, 1.048], [9.075, 8.905, 10.069], [7.655, 8.829, 2.546], [1.983, 4.753, 7.948], [1.753, 1.946, 6.659], [5.19, 5.627, 8.409], [5.53, 2.217, 1.051], [1.039, 4.866, 0.469], [6.664, 4.776, 10.219], [0.51, 2.385, 9.227], [7.985, 1.348, 9.195], [2.153, 6.703, 2.738], [2.62, 0.965, 0.991], [1.291, 7.352, 9.078], [7.649, 0.895, 6.006], [4.142, 3.491, 6.948], [10.17, 8.612, 2.695], [6.24, 7.429, 6.142], [2.307, 0.547, 3.81], [0.707, 4.198, 5.185], [7.097, 3.383, 7.334], [5.931, 4.023, 2.834], [7.171, 1.47, 3.106], [0.316, 9.979, 5.243], [3.376, 4.992, 4.38], [9.016, 6.054, 9.625]]}}, "structure_relaxed_by_dft": {"cubic_cell_side_angstrom": 10.287, "positions_angstrom": {"Mg": [[8.453, 6.135, 2.553], [4.049, 8.555, 8.038], [9.982, 1.585, 3.294], [4.203, 5.429, 1.178], [5.185, 7.074, 3.235]], "N": [[1.347, 3.89, 9.353], [5.647, 8.15, 4.817], [9.204, 2.41, 9.818], [6.778, 7.461, 1.945], [2.006, 3.938, 4.075], [0.348, 8.82, 9.26], [5.692, 2.284, 2.789], [0.206, 3.794, 1.574], [8.898, 10.002, 5.736], [4.649, 5.055, 3.248], [4.154, 1.35, 0.46], [0.623, 7.163, 2.443], [6.677, 10.094, 3.125], [8.756, 8.113, 3.696], [0.408, 6.317, 10.143], [3.402, 1.93, 6.831], [5.994, 0.346, 5.771], [0.384, 8.312, 5.749], [6.546, 1.376, 10.195], [8.273, 4.895, 0.543], [5.578, 6.182, 10.06], [8.037, 7.528, 9.794], [0.673, 1.35, 7.862], [5.616, 2.752, 6.896], [10.244, 5.7, 5.48], [5.028, 0.048, 8.187], [8.41, 2.041, 2.105], [1.683, 6.476, 7.546], [5.152, 8.887, 0.125], [5.698, 3.92, 1.01], [9.238, 5.462, 8.133], [7.901, 4.295, 6.121], [7.777, 1.943, 4.65], [1.329, 1.077, 5.248], [0.673, 9.932, 3.493], [2.501, 6.496, 4.507], [2.042, 1.785, 2.413], [2.331, 4.978, 1.628], [7.859, 1.801, 7.524], [7.445, 4.543, 3.393], [3.581, 7.326, 2.006], [5.251, 6.957, 7.381], [3.778, 10.204, 3.99], [7.924, 7.154, 6.208], [6.541, 4.474, 8.552], [1.402, 3.679, 6.669], [9.038, 9.192, 1.471], [3.736, 4.606, 8.235]], "O": [[4.06, 4.534, 5.735], [2.858, 7.608, 9.674], [8.403, 10.092, 9.194], [2.388, 9.53, 7.851], [9.832, 3.334, 4.418], [2.577, 9.631, 1.057], [1.416, 1.108, 10.079]], "Si": [[5.238, 0.275, 9.789], [8.908, 8.284, 5.394], [5.368, 9.805, 4.389], [3.571, 8.376, 0.729], [1.246, 6.835, 5.803], [8.153, 3.602, 4.597], [1.704, 3.538, 2.462], [8.83, 5.662, 6.594], [6.42, 7.61, 0.277], [4.981, 1.136, 6.929], [1.206, 10.185, 8.648], [8.957, 3.218, 1.056], [9.066, 8.898, 10.056], [7.642, 8.809, 2.551], [1.971, 4.755, 7.943], [1.744, 1.949, 6.653], [5.181, 5.62, 8.402], [5.517, 2.214, 1.048], [1.045, 4.87, 0.476], [6.663, 4.774, 10.207], [0.5, 2.4, 9.219], [7.975, 1.353, 9.188], [2.159, 6.698, 2.729], [2.608, 0.963, 0.991], [1.294, 7.356, 9.063], [7.64, 0.891, 6.004], [4.133, 3.484, 6.949], [10.157, 8.598, 2.69], [6.237, 7.42, 6.15], [2.291, 0.548, 3.805], [0.716, 4.197, 5.176], [7.098, 3.38, 7.326], [5.928, 4.019, 2.834], [7.155, 1.462, 3.103], [0.311, 9.967, 5.246], [3.391, 4.984, 4.378], [9.021, 6.051, 9.612]]}}, "run_times": ["melt and quench on the learned potential PET-MAD-S 1.6 (with VASP's single points, to correct its pressure), 6 runs (97 to 102 atoms): 5,486 to 6,219 s each on 4 vCPUs (AMD EPYC, Intel Xeon).", "r²SCAN+rVV10 relaxation in VASP, 6 runs (97 to 102 atoms): 176 to 424 s each on 16 vCPUs (AMD EPYC, Intel Xeon).", "r²SCAN response to a field in VASP, 4 runs (97 to 102 atoms): 412 to 898 s each on 16 vCPUs (AMD EPYC).", "r²SCAN+rVV10 force constants in VASP, 4 runs (97 to 102 atoms): 405 to 697 s each on 16 vCPUs (AMD EPYC, Intel Xeon).", "r²SCAN+rVV10 elastic constants in VASP, 6 runs (97 to 102 atoms): 498 to 778 s each on 16 vCPUs (AMD EPYC, Intel Xeon).", "HSE06 levels in VASP, 4 runs (97 to 102 atoms): 107 to 198 s each on 16 vCPUs (AMD EPYC, Intel Xeon).", "r²SCAN optical spectrum in VASP, 4 runs (97 to 102 atoms): 346 to 650 s each on 16 vCPUs (AMD EPYC, Intel Xeon)."]}